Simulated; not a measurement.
{"formula": "Co2HfSn", "space_group": "Fm-3m", "property": "plasma frequency and Fermi velocity", "method": {"name": "r²SCAN", "program": "The DFT code and BoltzTraP2 26.3.1", "known_error": "In our tests on 28 metals, its plasma frequencies missed the measured ones by 13% in the median and were mostly too high, most of all in the magnets Fe and FeSn, at 1.7 and 2.6 times the measured."}, "notes": ["BoltzTraP2 interpolated the bands from 286 irreducible k-points. The sums over the Fermi surface are at 300 K, without spin–orbit coupling. The plasma frequency is Drude's, unscreened. All electrons are taken to have one mean free path λ, which isn't calculated. Correlations that make electrons heavier are left out.", "These are the figures of the magnetic order that is given, and can change much with that order.", "The remaining notes are on the crystal's structure and ground state.", "r²SCAN can give a metal moments that are too large, or that the real one lacks, and can choose the wrong order."], "values": {"plasma_frequency_eV": 3.28, "rms_fermi_velocity_1e5_m_per_s": 5.96, "resistivity_times_mean_free_path_1e-16_ohm_m2": 27.8, "spin_polarisation_of_current_percent": 100}, "structure": {"cell": {"a": 6.221}, "sites": [["Co", "8c", 0.25, 0.25, 0.25], ["Hf", "4a", 0, 0, 0], ["Sn", "4b", 0.5, 0.5, 0.5]], "relaxed_in": "r²SCAN", "starting_structure": "a measured one from the Crystallography Open Database"}, "ground_state": {"method": "r²SCAN", "program": "dft", "energy_above_hull_meV_per_atom": 0, "magnetic_order": "ferromagnetic"}, "notes_on_the_results": {"notes": ["The mean plasma frequency is 3.28 eV for the majority spin and 0.00 eV for the minority spin, which add in squares. In these sums the two spins have 0.17 and 0.00 states per eV and atom. With one relaxation time, the current's spin polarisation is 100%, in favour of the majority spin."]}, "run_times": {"this_property": ["r²SCAN single point with band energies, 5 runs (4 atoms, 15×15×15 k-mesh, spin-polarised): from 36 s to 64 s (both of those: bands at 320 k-points) on 4 vCPUs, summing to 4.2 min.", "BoltzTraP2, band interpolation and Boltzmann transport, 3 runs (4 atoms, 7 bands): from 10 s (56 irreducible k-points) to 13 s (286 irreducible k-points) on 4 vCPUs (AMD EPYC), summing to 35 s.", "Together these used 19 vCPU-minutes."]}}